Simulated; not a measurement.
{"formula": "Li4SnOsO6", "space_group": "C2", "property": "relaxed structure and formation energy", "method": {"name": "r²SCAN", "program": "dft", "known_error": "On oxides and halides in our tests, it missed measured formation enthalpies by 0.07 eV per atom and volumes by 1% on average. Its competing phases and elements may have used any of our builds. Put on one zero, their energies agreed within 0.13 meV per atom in nine of ten, but about one magnetic run in fifty ended in another state."}, "notes": ["A learned potential took the relaxation's first steps, and DFT finished it. No distortion of lower symmetry was looked for, except any that an order of spins or orbitals brings, so the crystal may be unstable against one.", "The hull is built from a list of measured and predicted phases of these elements, in the same method. Most of those were relaxed by a learned potential and then loosely by DFT, which in a few left the potential's cell as it was.", "In our tests the cohesive energies of 22 transition metals missed by 0.4 eV per atom on average, and a compound carries its elements' errors in proportion.", "A label such as Li1 counts that element's sites, in the structure's order.", "Our list of phases has no other structure of this formula, so none was compared.", "The calculation leaves out spin–orbit coupling, which is strong on Os, and can change or remove the moments, and with them the order and any gap.", "r²SCAN can choose the wrong magnetic order, or give one to a crystal that really has none."], "caution": "Some of these results are doubtful; see the notes after them.", "values": {"formation_energy_eV_per_atom": -1.814, "energy_above_hull_meV_per_atom": 67, "cohesive_energy_eV_per_atom": 4.71, "band_gap_eV": 0.56, "density_g_per_cm3": 6.19, "volume_Å3_per_atom": 9.68, "magnetic_order": "ferromagnetic", "kind_of_order_is_decided_in_this_method": false, "net_moment_μB_per_formula_unit": 2.0, "dimensions_of_bonding": 3, "is_polar": true, "nearest_neighbours_Å": {"Os–O": 2.0, "Li–O": 2.06, "Sn–O": 2.07}, "neighbours": {"Li1, Li2 and Li4": "6 O at 2.10 to 2.23 Å [LiO₆ octahedron, angles 82 to 100°]", "Li3": "6 O (2 at 2.06, 2 at 2.11 and 2 at 2.40 Å) [LiO₆ octahedron, uneven bonds, angles 82 to 96°]", "Sn": "6 O (2 at 2.07 and 4 at 2.08 Å) [SnO₆ octahedron, angles 83 to 94°]", "Os": "6 O (2 at 2.00, 2 at 2.04 and 2 at 2.05 Å) [OsO₆ octahedron, angles 85 to 93°]", "O1, O2 and O3": "1 Os at 2.00 to 2.05 Å, 1 Sn at 2.07 to 2.08 Å and 4 Li at 2.06 to 2.40 Å"}, "shortest_distances_of_other_pairs_Å": {"Li–Li": 2.86, "Li–Os": 2.89, "Li–Sn": 3.0, "Sn–Os": 3.04}, "lowest_mixture_of_other_formulas": [{"formula": "Li3OsO4", "space_group": "P-1", "share_of_atoms": 0.533, "formation_energy_eV_per_atom": -1.806, "structure_is_from": "our own calculations"}, {"formula": "Li2SnO3", "space_group": "C2/c", "share_of_atoms": 0.4, "formation_energy_eV_per_atom": -2.061}, {"formula": "SnO2", "space_group": "P4_2/mnm", "share_of_atoms": 0.05, "formation_energy_eV_per_atom": -1.869, "structure_is_from": "the Materials Project"}, {"formula": "Os", "share_of_atoms": 0.017}], "energy_above_that_mixture_meV_per_atom": 67}, "structure": {"cell": {"a": 5.286, "b": 9.094, "c": 5.136, "beta": 109.83}, "sites": [["Li", "2a", 0, 0, 0], ["Li", "2a", 0, 0.3166, 0], ["Li", "2a", 0, 0.6858, 0], ["Li", "2b", 0, 0.1657, 0.5], ["Sn", "2b", 0, 0.4978, 0.5], ["Os", "2b", 0, 0.8325, 0.5], ["O", "4c", 0.2291, 0.6682, 0.7358], ["O", "4c", 0.2459, 0.8375, 0.2659], ["O", "4c", 0.2448, 0.986, 0.7308]], "relaxed_in": "r²SCAN", "before_relaxation": {"source": "a calculated one from the Open Quantum Materials Database", "space_group": "C2", "cell": {"a": 5.289, "b": 9.146, "c": 5.11, "beta": 110.07}, "sites": [["Li", "2a", 0, 0, 0], ["Li", "2a", 0, 0.3173, 0], ["Li", "2a", 0, 0.6773, 0], ["Li", "2b", 0, 0.1629, 0.5], ["Sn", "2b", 0, 0.4967, 0.5], ["Os", "2b", 0, 0.8304, 0.5], ["O", "4c", 0.2328, 0.6676, 0.739], ["O", "4c", 0.2422, 0.8336, 0.2655], ["O", "4c", 0.244, 0.9867, 0.7358]]}}, "notes_on_the_results": {"notes": ["Through their 6 O, Li1 to Li3 each share edges with 8 Li, 2 Sn and 2 Os, and corners with 2 Li (Li–O–Li 173 to 175°), 2 Sn and 2 Os. Through its 6 O, Li4 shares edges with 6 Li, 3 Sn and 3 Os, and corners with 6 Li (Li–O–Li 173 to 175°). Through its 6 O, Sn shares edges with 9 Li and 3 Os, and corners with 6 Li. Through its 6 O, Os shares edges with 9 Li and 3 Sn, and corners with 6 Li.", "The formation energy is relative to bcc Li, grey Sn, hcp Os and O₂ molecules.", "The magnetic order is undecided, since an order that lay near or below parallel spins in rougher runs has no final run on this structure.", "A distortion to a lower symmetry shifts atoms by up to 0.05 Å, which is averaged out in the structure that is given. Before that averaging, Os has 6 O at 1.98 to 2.09 Å.", "Whether the band gap is direct is left open, since the calculated cell, of 48 atoms, is nearly 4 copies of a smaller one, whose bands it folds together.", "A further run with spin–orbit coupling isn't counted, since we couldn't show that it has the same state of the electrons.", "Without a U, the gap in r²SCAN of a compound with moments on an open d shell can be several times too narrow.", "By the formula's charges, its Os has four 5d electrons, and in an octahedron spin–orbit coupling usually leaves such an ion with no moment (J = 0). So the real crystal may well have no moments on Os, and no order of them. In our tests K₂OsBr₆ and Ba₂YIrO₆ kept their moments even with the coupling, though both are really non-magnetic (Warzanowski et al., doi:10.1103/PhysRevB.108.125120, 2023; and Hammerath et al., arXiv:1707.06027, 2017).", "The bands are those of the cell of 48 atoms that gives the energy. It is made of copies or near copies of a smaller one, of 12 atoms, but a fresh run in that ended 4.4 meV per atom higher, with a gap of 0.25 eV on its own k-mesh. Such a difference can come from another state of the electrons, from a slight distortion that is lost, or from the k-mesh.", "A further start on the same structure and k-points, with the DFT code's light search for a lower state, ended at the same energy, as far as two builds can be compared. That search tries few states, and is no full test of this one's stability, so there may be a lower one, with other bands."]}, "run_times": {"relaxation_and_ground_state": ["The learned potential PET-MAD, first guess at the structure, which DFT may not use (12 atoms): 11 s on 4 vCPUs (AMD EPYC).", "r²SCAN single point, 2 runs (12 atoms): 25 s (100 k-points, spin-polarised) and 30 s (294 k-points, light settings) on 4 vCPUs (Intel Xeon).", "r²SCAN single point, 17 runs (spin-polarised): from 12 s (12 atoms, 294 k-points, light settings) to 3.0 min (48 atoms, 96 k-points) on 16 vCPUs (Intel Xeon), summing to 12 min.", "r²SCAN relaxation, 5 runs (spin-polarised): from 23 s (12 atoms, 180 k-points, 6 steps) to 3.0 min (48 atoms, 96 k-points, 2 steps) on 16 vCPUs (Intel Xeon), summing to 9.2 min.", "r²SCAN single point with band energies, 2 runs (48 atoms, 96 k-points, spin-polarised): 3.5 min (bands at 24 k-points) and 7.0 min (bands at 156 k-points) on 16 vCPUs (Intel Xeon).", "r²SCAN single point with band energies (12 atoms, 5×5×5 k-mesh, bands at 22 k-points, spin-polarised): 13 s on 16 vCPUs (Intel Xeon).", "r²SCAN+SOC single point with band energies, 2 runs (12 atoms, 5×5×5 k-mesh): 85 s (bands at 22 k-points) and 1.8 min (with a search for the band edges over many further k-points) on 16 vCPUs (Intel Xeon).", "r²SCAN single point with a light search for a lower state (48 atoms, 96 k-points, spin-polarised): 3.1 min on 16 vCPUs (Intel Xeon).", "Together these used 10 vCPU-hours."]}}